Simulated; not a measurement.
{"formula": "Na2SiO2(OH)2·4H2O", "space_group": "P-1", "property": "point defect", "of": {"defect": "O vacancy", "site_is_one_of": [["O", "2i", 0.0868, 0.2745, 0.4215], ["O", "2i", 0.1286, 0.2398, 0.8729], ["O", "2i", 0.1722, 0.5959, 0.8868], ["O", "2i", 0.2598, 0.9761, 0.3511], ["O", "2i", 0.3254, 0.8167, 0.5766], ["O", "2i", 0.3847, 0.1541, 0.1551], ["O", "2i", 0.4198, 0.5964, 0.3032], ["O", "2i", 0.4876, 0.1483, 0.857]]}, "method": {"name": "HSE06 supercell at one k-point, with the atoms held where r²SCAN+rVV10 left them after a search in PBEsol, and corrected for its size", "program": "VASP 6.6.1, with our DFT code for the band gap and the permittivities, and pydefect 0.10.1 for the correction", "known_error": "Seven anion vacancies' levels were 0.5 eV from measured ones on average."}, "notes": ["Only the nearest neighbours are listed, so longer bonds may be left out.", "The remaining notes are on the crystal's structure and ground state.", "The gap in r²SCAN+rVV10 is typically 20 to 30% too narrow, by our tests."], "caution": "Some of these results are doubtful; see the notes after them.", "values": {"host_band_gap_eV": 6.41, "stable_charges": [2, 0], "further_charges_may_be_stable": true, "transition_levels": [{"charges": "+2/0", "above_valence_band_eV": 2.27, "below_conduction_band_eV": 4.14}]}, "structure": {"cell": {"a": 6.593, "b": 7.843, "c": 8.425, "alpha": 108.71, "beta": 98.05, "gamma": 105.1}, "sites": [["Na", "2i", 0.129, 0.3133, 0.1612], ["Na", "2i", 0.3168, 0.5429, 0.6502], ["H", "2i", 0.0062, 0.8437, 0.2143], ["H", "2i", 0.0703, 0.7697, 0.5797], ["H", "2i", 0.1395, 0.1671, 0.4131], ["H", "2i", 0.1533, 0.469, 0.8915], ["H", "2i", 0.2488, 0.1908, 0.8454], ["H", "2i", 0.2821, 0.9181, 0.4399], ["H", "2i", 0.2912, 0.6869, 0.9879], ["H", "2i", 0.3846, 0.6795, 0.4051], ["H", "2i", 0.422, 0.139, 0.0422], ["H", "2i", 0.4586, 0.68, 0.2385], ["Si", "2i", 0.4699, 0.0359, 0.2667], ["O", "2i", 0.0868, 0.2745, 0.4215], ["O", "2i", 0.1286, 0.2398, 0.8729], ["O", "2i", 0.1722, 0.5959, 0.8868], ["O", "2i", 0.2598, 0.9761, 0.3511], ["O", "2i", 0.3254, 0.8167, 0.5766], ["O", "2i", 0.3847, 0.1541, 0.1551], ["O", "2i", 0.4198, 0.5964, 0.3032], ["O", "2i", 0.4876, 0.1483, 0.857]], "relaxed_in": "r²SCAN+rVV10", "starting_structure": "a calculated one from the Materials Project"}, "ground_state": {"method": "r²SCAN+rVV10", "program": "our DFT code", "energy_above_hull_meV_per_atom": 3, "magnetic_order": "none"}, "notes_on_the_results": {"notes": ["Charges from +2 to 0 were calculated, in a supercell of 126 atoms whose images lie 9.5 Å apart. There, at one mean-value k-point, away from Γ, VASP relaxed eight defect structures with PBEsol, and then, with r²SCAN+rVV10, the best at each charge that the defect held. A relaxation stops, often at its first step in the second functional, once it is predicted to gain under 4 meV more in the first or 8 meV in the second, and that gain is counted. One that runs out of steps may have up to 50 meV left. The size correction (after Kumagai and Oba) uses a static permittivity of 4.3 to 5.3 by axis. Of the eight sites that O has, only three were calculated.", "VASP then ran HSE06 on three of the defect's structures and on the perfect cell, with the atoms held. Those are the states that were stable in r²SCAN or might become so, and the hybrid hasn't tested any other charge. The valence-band top is the perfect cell's highest level, moved by r²SCAN's step from its k-point to the true top, and the gap of 6.4 eV is HSE06's by our DFT code.", "As the Fermi level rises through the gap, the defect's charge goes from +2 to 0. (+2/0) lies 2.27 eV above the valence-band top and 4.14 eV below the conduction-band bottom. It takes more than one electron at once (negative U), and there the charge +1 lies 0.82 eV higher. No negative state was found to be stable in the gap.", "Counting from the valence-band top, the study from r²SCAN+rVV10's energies, in the same gap, has (+2/0) at 2.15 eV.", "At a charge of +2, its nearest H (at first 0.99 Å away) moves about 0.75 Å outwards. At a charge of 0, one H atom nearby moves 1.1 Å, into the empty site, and then has 1 Si at 1.50 Å.", "At a charge of 0, HSE06 leaves a force of 1.6 eV/Å, net of any in the perfect cell, on an atom, so that state might gain up to some tenths of an eV by relaxing.", "It didn't settle on every site, so a lower one may have been missed. No run was made at a negative charge, since the search stops where PBEsol shows no level of the defect's own for more electrons, so such a state isn't ruled out.", "HSE06 often makes so wide a gap too narrow, by a few tenths of an eV or, in the widest, by over 2 eV, so levels may lie further from one edge or both than is given, and one just inside the true gap may be missed."]}, "run_times": {"this_property": ["Our DFT code, r²SCAN single point, 2 runs (42 atoms): 7 s (36 k-points) and 17 s (120 k-points) on 16 vCPUs (AMD EPYC).", "Our DFT code, r²SCAN single point with band energies, 2 runs (42 atoms, 36 k-points): 11 s (bands at 30 k-points) and 21 s (bands at 145 k-points) on 16 vCPUs (AMD EPYC).", "Our DFT code, HSE06 single point with band energies (42 atoms, 18 k-points, bands at 1 k-point): 1.7 min on 16 vCPUs (AMD EPYC).", "Our DFT code, r²SCAN single point with band energies (42 atoms, 60 k-points, bands at 4 k-points): 26 s on 16 vCPUs (AMD EPYC).", "Our DFT code, r²SCAN DFPT Γ-point phonons, permittivity and Born charges with their ground state (42 atoms, 36 k-points, further k-points of its own for the field's response): 87 s on 16 vCPUs (AMD EPYC).", "pydefect, finite-size charge corrections, 10 runs: 2 to 4 s each on 4 vCPUs, summing to 26 s.", "Its runs, timed or not, include those on the perfect crystal, and the semilocal search for the defect's structures."]}}